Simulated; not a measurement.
{"compound": "Cu(C9H13N2)2", "formula": "C18H26CuN4", "g_per_mol": 362.0, "ligands_with_charges_guessed_from_their_bond_lengths": {"C9H13N2": "C(=C1CCC[N-]1)C1=NCCC1, bound by 2 N"}, "crystal": "The start is a measured structure (at 293 K, Park and Marshall, 2005, doi:10.1021/ja051158s; COD 4119102). As it's used here, it's in C2/c and is made of molecules, with 4 C18H26CuN4 in a primitive cell.", "method": "Plane-wave PAW DFT in VASP 6.6.1, at 520 eV, without spin–orbit coupling. rev-vdW-DF2 relaxed the crystal, with its cell and in its starting symmetry unless a mode at Γ proved clearly unstable, and the free molecule. r²SCAN-D4, r²SCAN+rVV10 and, in all but the dearest crystals, PBE0-D4 are single points on those structures. The compound is taken to stay this crystal and to evaporate whole: melting, other crystal forms, the loss of a ligand and decomposition weren't calculated, so a value doesn't show that it can be sublimed. Each molecule is in a cube that keeps it over 9 Å from its images, with a dipole correction. The crystal's k-mesh is 2×2×1 for its energies, in a primitive cell of 9.9×10.8×18.8 Å, and repeats over at least 10.5 Å for its relaxation. PBE0's exact exchange is cut off at 7 Å in both phases. No larger or smaller molecule was tried in the vapour. Its vibrations weren't calculated, so it has no vapour pressure, and the crystal's stability is untested.", "known_errors": ["In a check against measurements, rev-vdW-DF2 met our marks for enthalpies and temperatures, but missed our mark for changes between like compounds. They're mostly halides, carbonyls, cyclopentadienyls and β-diketonates, with no amide or alkoxide. Some vibrations, single points and gases' shapes were redone after its first scores.", "On 69 measured crystals the enthalpy's mean error was 13% in rev-vdW-DF2, 13% in r²SCAN-D4, 19% in r²SCAN+rVV10 and 11% in PBE0-D4, with biases of +8%, +3%, +17% and +3%. Part of that is the measurements', as two of one compound differ by 13% on average, in the 39 that have several. In rev-vdW-DF2 the change between 92 like pairs was off by 14 kJ/mol (81% of its mean size), with the right sign in 40 of the 53 changes of 10 kJ/mol or more.", "On 29, the kelvins at which a measured pressure is reached were off by 8%, 12%, 8% and 12%, in that order of methods, and the pressures by a mean 1.0, 1.6, 1.0 and 1.7 powers of ten. For the 16 metal-organics, hypothetical packings included, log10 of the calculated pressure over the measured one averaged +1.2, +1.9, +0.1 and +2.4, and 9 M(acac)3's entropies of sublimation were 12 to 20% too high, which r²SCAN+rVV10's high enthalpies offset.", "Hypothetical packings were off by 24% in 25 enthalpies and 15% in 6 temperatures, in rev-vdW-DF2. The worst temperature, ZrBr4's, was off by -44%.", "A second DFT program, our DFT code, repeated 44 early crystals' static energies on the same structures. It differed by a mean 1.5% in r²SCAN+rVV10, but was always lower in rev-vdW-DF2: by 4 to 7% for compounds with carbon, and by up to 18% for halides.", "In small crystals, 680 eV (six tested) or finer grids (five) moved the static energies by 0.6% at most. Another 3 Å on the least vacuum and the mesh's least repeat (eleven) moved them by up to 0.3%, or 2% in SbI3. A larger cell for the vibrations moved six crystals' entropies by up to 1.6%, and their lowest optical modes by up to 7%, but in 39 whose first cell had forces of over 0.04 eV/Å it moved the entropy by up to 6%, and in 17 of those a low mode by 10 to 58%. ", "For a random 30 early molecules of over 35 atoms, a longer search of the gas's shapes, from another seed, gained at most 0.6 kJ/mol (0.3% of the static energy). "], "spin": {"net_unpaired_electrons": "1", "about": "The lowest that was found in r²SCAN, for the molecule in its starting shape. It's held in both phases, with the crystal's molecules parallel.", "others_in_kJ_per_mol_above_it": {"3": 257}}, "sublimation": [{"change": "Cu(C9H13N2)2, crystal → Cu(C9H13N2)2, gas", "static_energy_kJ_per_mol": {"rev-vdW-DF2": 143.2, "r²SCAN-D4": 131.8, "r²SCAN+rVV10": 147.0, "PBE0-D4": 131.0, "range": "16.0 kJ/mol, 12% of their mean size"}, "enthalpy_at_298_K_kJ_per_mol_guessed_as_2RT_less": {"rev-vdW-DF2": 138.2, "r²SCAN-D4": 126.8, "r²SCAN+rVV10": 142.0, "PBE0-D4": 126.1, "range": "15.9 kJ/mol, 12% of their mean size"}}], "parts_of_the_first_static_energy_kJ_per_mol": {"parting_the_rigid_molecules_in_rev-vdW-DF2": 145.2, "their_relaxing_in_the_gas_in_rev-vdW-DF2": -2.0, "the_D4_term_of_r²SCAN-D4": 89.7, "the_D4_term_of_PBE0-D4": 145.9}, "in_rev-vdW-DF2": {"mean_bonds_Å": {"measured": {"Cu–N": 1.949}, "relaxed_crystal": {"Cu–N": 1.965}, "gas": {"Cu–N": 1.958}}, "crystal": {"density_g_per_cm3": 1.416, "short_contacts_between_molecules_Å": {"C···H": 2.47, "H···H": 2.0, "N···H": 2.64, "Cu···C": 4.35}, "space_group": "C2/c", "hall_symbol": "-C 2yc", "cell_Å_and_degrees": [19.156, 9.863, 19.315, 90.0, 111.444, 90.0], "fractional_sites": "Cu 0.0000 0.6857 0.7500; Cu 0.0000 0.1960 0.7500; N 0.0534 0.6158 0.6883; N 0.9188 0.7614 0.6629; N 0.0883 0.2676 0.8308; N 0.0609 0.1241 0.6956; C 0.9706 0.7025 0.5689; C 0.0348 0.6343 0.6156; C 0.9172 0.7612 0.5934; C 0.5932 0.0747 0.5883; C 0.8481 0.8332 0.5408; C 0.6255 0.0438 0.7189; C 0.8502 0.8253 0.6652; C 0.6353 0.9764 0.6514; C 0.8206 0.9121 0.5943; C 0.6831 0.6949 0.7825; C 0.1588 0.2589 0.8343; C 0.6352 0.6313 0.7177; C 0.7127 0.8264 0.9039; C 0.6637 0.5626 0.6628; C 0.0862 0.3360 0.8978; C 0.0301 0.0569 0.6226; C 0.1601 0.4157 0.9280; C 0.5962 0.4753 0.6172; H 0.9623 0.7122 0.5100; H 0.5685 0.0269 0.5331; H 0.6304 0.1574 0.5836; H 0.8610 0.8974 0.5004; H 0.8069 0.7565 0.5085; H 0.6711 0.1174 0.7455; H 0.1245 0.4711 0.7616; H 0.8087 0.7461 0.6645; H 0.8629 0.8846 0.7167; H 0.6946 0.9615 0.6589; H 0.6075 0.8764 0.6415; H 0.8469 0.0132 0.6057; H 0.7593 0.9258 0.5738; H 0.7432 0.6955 0.7932; H 0.7397 0.7469 0.9454; H 0.7578 0.8820 0.8936; H 0.6769 0.6406 0.6282; H 0.7154 0.5045 0.6912; H 0.0836 0.2596 0.9391; H 0.0360 0.4007 0.8837; H 0.0109 0.1339 0.5776; H 0.9817 0.9936 0.6190; H 0.1795 0.4328 0.9884; H 0.1526 0.5154 0.9003; H 0.5914 0.4571 0.5593; H 0.5988 0.3760 0.6442"}, "gas": {"Cu(C9H13N2)2": {"search": "The learned potential OrbMol-v2 relaxed 8 shaken starts, with any groups turned, and no other isomer tried. DFT relaxed the shape that it has in the crystal's start, and the potential's lowest. They ended within 0.3 kJ/mol.", "ligand_atoms_at_bonding_distance": "Cu has 4 N", "dipole_D_in_r²SCAN": 0.01, "structure_Å": "Cu 0.000 0.000 0.000; N -1.086 0.450 -1.566; N -0.983 1.215 1.179; N 0.246 -1.603 1.097; N 1.823 -0.062 -0.711; C -2.554 2.055 -0.477; C 2.554 -2.055 0.477; C -2.091 1.321 -1.578; C -2.009 1.977 0.812; C 1.366 -2.316 1.174; C 2.734 -0.983 -0.408; C -2.685 1.459 -2.969; C -2.563 2.763 1.988; C 1.221 -3.469 2.152; C 4.027 -0.753 -1.171; C -0.843 -0.051 -2.927; C -0.761 1.341 2.627; C -0.751 -2.136 2.037; C 2.354 0.846 -1.738; C -2.163 0.199 -3.671; C -1.414 2.679 3.002; C -0.302 -3.583 2.295; C 3.880 0.704 -1.627; H -3.395 2.731 -0.634; H 3.395 -2.731 0.634; H -3.781 1.549 -2.951; H -2.288 2.375 -3.444; H -2.851 3.788 1.712; H -3.469 2.256 2.369; H 1.714 -4.386 1.798; H 1.693 -3.191 3.113; H 4.919 -0.950 -0.559; H 4.063 -1.441 -2.037; H -0.018 0.519 -3.400; H -0.538 -1.109 -2.900; H -1.255 0.506 3.162; H 0.315 1.289 2.858; H -1.764 -2.051 1.615; H -0.735 -1.553 2.980; H 1.988 1.871 -1.573; H 2.008 0.528 -2.742; H -2.031 0.317 -4.756; H -2.854 -0.642 -3.496; H -0.701 3.503 2.832; H -1.744 2.720 4.050; H -0.629 -3.968 3.271; H -0.705 -4.243 1.510; H 4.261 1.382 -0.846; H 4.403 0.931 -2.566"}}}, "run_times": ["r²SCAN single point on a molecule, to choose its spin, in VASP, 2 runs (49 atoms): 125 to 703 s each on 16 vCPUs (AMD EPYC).", "rev-vdW-DF2 relaxation of a crystal and its cell in VASP (196 atoms): 5,314 s on 16 vCPUs (AMD EPYC).", "single points on a crystal, up to r²SCAN+rVV10, in VASP (196 atoms): 3,673 s on 16 vCPUs (AMD EPYC).", "single points on a crystal, up to PBE0, in VASP (196 atoms): 18,444 s on 32 vCPUs (AMD EPYC).", "rev-vdW-DF2 single point on a molecule in its crystal's shape, in VASP, 2 runs (49 atoms): 312 to 336 s each on 16 vCPUs (AMD EPYC).", "a search of a molecule's shapes, with the learned potential OrbMol-v2 (49 atoms): 23 s on 8 vCPUs (Intel Xeon).", "rev-vdW-DF2 relaxation of a molecule in VASP, 2 runs (49 atoms): 1,265 to 3,359 s each on 16 vCPUs (AMD EPYC, Intel Xeon).", "single points on a molecule, up to r²SCAN+rVV10, in VASP (49 atoms): 3,480 s on 16 vCPUs (AMD EPYC).", "single points on a molecule, up to PBE0, in VASP (49 atoms): 3,792 s on 16 vCPUs (AMD EPYC)."]}